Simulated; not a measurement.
{"material": "amorphous Ge₁₈Sb₁₁Si₁₀Te₆₁", "family": "selector and phase-change alloys", "design": {"base": "Te", "second": "Ge", "second_percent": 18, "third": "Sb", "third_percent": 11, "fourth": "Si", "fourth_percent": 10}, "nominal_atomic_percent": {"Ge": 18.0, "Sb": 11.0, "Si": 10.0, "Te": 61.0}, "method": "A learned potential (a NEP) cooled 6 melts of about 100 atoms (starting temperature 1200 K) at 0.7 K/ps, under 0.3 GPa, and another, PET-MAD, annealed them. r²SCAN+rVV10 then relaxed each glass's atoms and volume at 0 K. The melts were cooled under a load, which was chosen to bring six trial glasses near their measured densities. So fast a quench leaves more disorder than a real glass has, and the composition may really crystallise or unmix. The cells were relaxed in r²SCAN+rVV10 at one k-point, without spin, first by VASP and then more tightly by our DFT code, which moved a cell's atoms by up to 1.08 Å. The density, the neighbours, the spectrum and HSE06's levels are our DFT code's, of the cells as it left them. The moduli, the formation energy and any dielectric constant are VASP's, of the cells as VASP had left them. A cell counts as relaxed if no force is over 0.15 eV/Å. A learned potential proposes how the ions follow a strain or a field, and directions in which it slides are pinned. That can leave one cell's modulus a fifth too high. The moduli are Voigt's averages, an upper bound. Neighbours are counted within 0.4 Å of the sum of their covalent radii but not across four-membered rings, and their means are over the atoms. The mean bond length averages each kind of bond's median. The formation energy is from the elements' crystals and molecules, whose runs had their own cutoff and k-meshes, with no correction. The electrons' responses are plain r²SCAN's. The spectrum is our DFT code's, of independent electrons on a 2×2×2 mesh, with the empty bands raised by HSE06's shift. Tauc's line is fitted where α is 100,000 to 400,000 per cm. The index is at 1550 nm, from that spectrum alone. The index leaves out the defects' absorption, below the Tauc gap or under 0.25 eV in r²SCAN. From that cut up to the foot of the range of Tauc's fit, or to 0.2 eV above the cut if that is higher, ε₂ is capped by a curve of Tauc's form, (1 − cut/E)², which is scaled to meet the spectrum there, so that ε₂ falls to zero with no step. That shape is a choice. The index's standard error holds the cut and the cap still. A nearly gapless cell's index can be a fifth from the others'. In plain r²SCAN the mean gap of the cells is 0.65 eV at Γ, but 0.51 eV on the spectrum's mesh, so a gap at Γ can overstate a cell's band gap.", "check_against_measurements": {"summary": "Against measurements on chalcogenide films and glasses, this method's mean error, and its root-mean-square error in a change, were: density 3% low and 4% (32 cases, and 1 with no value); Young's modulus 14% low and 20% (32 cases); index 7% high and 11% (18 cases); dielectric constant κ 4% high and 24% (8 cases, and 2 with no value); Tauc gap 22% low and 29% (27 cases). Over amorphous materials of all sorts, they were 1% high and 2% for 50 bond lengths, and 1% high and 13% for 53 coordination numbers. Between like materials the Tauc gap did no better than predicting no change. There were too few cases to judge dielectric constant κ. No formation energy or thermal conductivity was compared. The check didn't have the cap on the spectrum, or our DFT code's relaxation, spectra and levels, so the errors with those are untested.", "properties": {"density": {"bar": "met", "least_change_taken_as_resolved": "10%"}, "Young's modulus": {"bar": "missed, with an error in a change of 20%, against a bar of 13% and 44% for predicting no change", "least_change_taken_as_resolved": "22%"}, "refractive index": {"bar": "missed, with an error in a change of 11%, against a bar of 3.5% and 22% for predicting no change", "least_change_taken_as_resolved": "13%"}, "mean bond length": {"bar": "missed, with an error in a change of 2.7% among films, against a bar of 2% and 22% for predicting no change", "least_change_taken_as_resolved": "4%"}, "mean coordination number": {"bar": "missed, with an error in a change of 13% (15% among films), against a bar of 10% and 69% for predicting no change", "least_change_taken_as_resolved": "17%"}}, "failed": {"Tauc gap, between like materials": "an error in a change of 29%, against a bar of 9% and 24% for predicting no change"}}, "density_g_per_cm3": {"mean": 5.26, "standard_error": 0.014, "cells": 6}, "youngs_modulus_gpa": null, "refractive_index": {"mean": 3.923, "standard_error": 0.046, "cells": 6}, "static_dielectric_constant": {"mean": 24.765, "standard_error": 1.647, "cells": 3}, "tauc_gap_ev": {"mean": 0.811, "standard_error": 0.035, "cells": 6}, "mean_coordination": {"mean": 2.73, "standard_error": 0.014, "cells": 6}, "mean_bond_length_angstrom": {"mean": 2.693, "standard_error": 0.009, "cells": 6}, "formation_energy_ev_per_atom": {"mean": 0.021, "standard_error": 0.002, "cells": 6}, "reuss_lower_bound_on_youngs_modulus_gpa": null, "neighbours": {"Ge": {"Ge": {"number": 0.259, "median_distance_angstrom": 2.507}, "Sb": {"number": 0.046, "median_distance_angstrom": 2.746}, "Si": {"number": 0.074, "median_distance_angstrom": 2.432}, "Te": {"number": 3.074, "median_distance_angstrom": 2.687}}, "Sb": {"Ge": {"number": 0.076, "median_distance_angstrom": 2.746}, "Sb": {"number": 0.061, "median_distance_angstrom": 2.949}, "Si": {"number": 0.045, "median_distance_angstrom": 2.67}, "Te": {"number": 3.091, "median_distance_angstrom": 2.884}}, "Si": {"Ge": {"number": 0.133, "median_distance_angstrom": 2.432}, "Sb": {"number": 0.05, "median_distance_angstrom": 2.67}, "Si": {"number": 0.267, "median_distance_angstrom": 2.358}, "Te": {"number": 3.55, "median_distance_angstrom": 2.532}}, "Te": {"Ge": {"number": 0.907, "median_distance_angstrom": 2.687}, "Sb": {"number": 0.557, "median_distance_angstrom": 2.884}, "Si": {"number": 0.582, "median_distance_angstrom": 2.532}, "Te": {"number": 0.164, "median_distance_angstrom": 2.828}}}, "spectrum": {"note": "Near and below the gap it includes the defect states that so fast a quench leaves. There one cell's transition can dominate, and so coarse a mesh can exaggerate it.", "photon_energy_ev": [0.3, 0.8, 1.3, 1.8, 2.3, 2.8, 3.3, 3.8], "epsilon_2": [0.0, 0.626, 5.504, 10.128, 13.491, 14.571, 14.471, 13.209]}, "each_cells_hse06_gap_between_levels_at_gamma_ev": [0.798, 0.957, 1.168, 0.866, 0.945, 0.935], "hse06_shift_of_the_spectrum_ev": 0.317, "each_cells_refractive_index": [4.017, 3.786, 3.833, 4.058, 3.99, 3.846], "notes_on_the_results": {"why_null": "Values of youngs_modulus_gpa and reuss_lower_bound_on_youngs_modulus_gpa that aren't known to be sound are left out.", "remarks": ["Cell 4 gave no response to a field. As VASP had left it, its gap in r²SCAN is under 0.25 eV, which is too narrow for a finite field.", "HSE06's highest filled and lowest empty levels at Γ may be a defect's.", "HSE06's shift is how much further apart it puts the six levels on each side of the gap, on average, than r²SCAN does.", "Tauc's line is fitted to the cells' mean r²SCAN spectrum of independent electrons, raised by HSE06's shift, where α is 100,000 to 400,000 cm⁻¹.", "The cells that have a spectrum have a mean density of 5.260 g/cm³.", "The index depends on the place and the shape of its cut. With a linear ramp from 0.2 eV below the cut to 0.2 eV above it, in place of the cap, it would be 3.974."]}, "run_times": ["melt and quench on a learned NEP in LAMMPS, and an anneal on PET-MAD-S 1.6, 6 runs (98 to 102 atoms): 966 to 1,153 s each on 4 vCPUs (AMD EPYC).", "r²SCAN+rVV10 relaxation in our DFT code, 6 runs (98 to 102 atoms): 70 to 275 s each on 8 vCPUs (AMD EPYC, Intel Xeon).", "r²SCAN optical spectrum and HSE06 levels in our DFT code, 6 runs (98 to 102 atoms): 106 to 273 s each on 16 vCPUs (AMD EPYC, Intel Xeon)."]}